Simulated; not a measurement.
{"formula": "La2SiO4(CN2)", "space_group": "P-1", "property": "large polarons", "method": {"name": "r²SCAN, by Fröhlich's model and Feynman's solution of it, from the band masses, the Born charges and the vibrations at Γ", "program": "dft", "known_error": "In our tests on six simple semiconductors and halides, the electrons' coupling lay within 20% of the value that follows from measurements in five (listed by Devreese, arXiv:cond-mat/0004497) and was half of it in CuCl (whose measured phonon we took from memory), and holes, edges of d or f bands and compounds of Pb, Bi or Po weren't tested."}, "notes": ["Masses are in electron masses, at the polar phonons' energy from each band edge, and α is the Fröhlich coupling. The model leaves out short-range forces, which can trap a carrier whatever its α.", "Here k is in the reciprocal vectors of the cell that is given.", "The remaining notes are on the crystal's structure and ground state.", "The gap in r²SCAN is typically 20 to 30% too narrow, by our tests."], "values": {"electron_frohlich_coupling": 9.49, "electron_polaron_binding_meV": null, "electron_polaron_mass_m_e": null, "hole_frohlich_coupling": 5.29, "hole_polaron_binding_meV": 297, "hole_polaron_mass_m_e": null, "mean_longitudinal_polar_phonon_meV": 53}, "structure": {"cell": {"a": 6.55, "b": 6.817, "c": 6.833, "alpha": 86.99, "beta": 73.47, "gamma": 74.4}, "sites": [["La", "2i", 0.0471, 0.1785, 0.2148], ["La", "2i", 0.4376, 0.2658, 0.6721], ["Si", "2i", 0.4545, 0.7999, 0.8133], ["C", "2i", 0.0618, 0.6799, 0.3047], ["O", "2i", 0.2251, 0.9816, 0.8882], ["O", "2i", 0.3687, 0.1101, 0.3669], ["O", "2i", 0.3856, 0.6348, 0.697], ["O", "2i", 0.4158, 0.2734, 0.0182], ["N", "2i", 0.0228, 0.4325, 0.7601], ["N", "2i", 0.1382, 0.7988, 0.373]], "relaxed_in": "r²SCAN", "starting_structure": "a calculated one from the Open Quantum Materials Database"}, "ground_state": {"method": "r²SCAN", "program": "dft", "energy_above_hull_meV_per_atom": 0, "magnetic_order": "none"}, "notes_on_the_results": {"notes": ["ε∞ is 3.76 and ε₀ is 13.6, and 1/ε∞ − 1/ε₀, as a mean over directions, is 0.194. The longitudinal polar modes that screen most lie between 29 and 125 meV. One mean stands for them only roughly.", "Electrons, at a point near k = (0.33, 0.4, 0.53): the conductivity mass is 8.5, and α uses ⟨√m⟩² = 8.1. Summed over the polar modes, α is 9.49, and with a mean phonon of 52 meV the length √(ħ/2mω) is 3.0 Å. The polaron is bound by 648 meV, and its mass is 890. With the band's anisotropy, the coupling adds to the polaron's mass, to first order, as α = 11.06 would in a round band. By direction and band, the masses run from about 3.2 to 18 or more, so one mass stands for them only roughly. The polaron's binding and mass count as no value, since so strongly coupled a carrier may well trap itself and hop, which a large polaron's model doesn't describe. Many carriers would lie further from the edge than the band was followed, so the conductivity mass and the polaron's mass are rough.", "Holes, at the zone-boundary point k = (0.5, 0.5, 0.5): the conductivity mass is 1.6, and α uses ⟨√m⟩² = 2.5. Summed over the polar modes, α is 5.29, and with a mean phonon of 52 meV the length √(ħ/2mω) is 5.4 Å. The polaron is bound by 297 meV, and its mass is 14. With the band's anisotropy, the coupling adds to the polaron's mass, to first order, as α = 7.89 would in a round band. By direction and band, the masses run from about 0.63 to 21 or more, so one mass stands for them only roughly. The polaron's mass counts as no value, since at so strong a coupling it rises steeply with any error in α, and the carrier may trap itself. At 0.48 Å⁻¹ from this edge the band is still within 0.03 eV of it, so these carriers' values are rough.", "Each band within 0.12 eV of an edge is calculated out to 0.4 Å⁻¹ from it, and interpolated smoothly between the calculated directions. The conductivity mass is from the carriers' mean squared speed in those bands, by Boltzmann's weights. Their kT is set to two fifths of the phonons' energy, so that a parabolic band's current would be carried at that energy.", "For the coupling and the range of masses, a band is taken as a parabola in each direction, which understates α and the polaron's mass where it flattens further out. Where it doesn't reach the phonons' energy, the parabola is fitted where it comes nearest to that, and is rough. In the coupling, a split-off band counts by its Boltzmann factor at 300 K, or is left out if it's over 0.04 eV away and flat in some direction. A polaron's mass is the conductivity mass times the factor that Feynman's whole solution gives for the ellipsoid that best fits its band."]}, "run_times": {"this_property": ["r²SCAN DFPT Γ-point phonons, permittivity and Born charges with their ground state (20 atoms, 36 k-points, further k-points of its own for the field's response): 62 s on 16 vCPUs (Intel Xeon).", "r²SCAN single point with band energies, 2 runs (20 atoms, 36 k-points): 28 s (bands at 189 k-points) and 48 s (bands at 393 k-points) on 16 vCPUs (Intel Xeon).", "r²SCAN single point with band energies (20 atoms, 36 k-points, bands at 1 k-point): 18 s on 4 vCPUs (Intel Xeon).", "Together these used 38 vCPU-minutes."]}}